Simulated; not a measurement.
{"formula": "LaMg2TaN4", "space_group": "Pmn2_1", "property": "Pockels effect", "method": {"name": "r²SCAN perturbation theory for χ⁽²⁾, the Raman tensors, the Born charges and the vibrations at Γ, in a clamped cell at 0 K and at low optical frequency", "program": "The DFT code, with our own scripts for combining those by Veithen, Gonze and Ghosez's formula", "known_error": "In our tests on ten bulk crystals with gaps over 1.5 eV in r²SCAN, a main entry was typically 16% from the measured one and 0.6 to 1.3 times it, but three or four times off against films of AlN and GaN, and other entries were rougher."}, "notes": ["r is in Voigt's notation, with x, y and z along a, b and c. Symmetry gives the entries that aren't listed, and all change sign in the inverted crystal.", "Each largest value is over all polarisations of the light and directions of the field. The field's sense, which isn't given, is the one that makes r positive, and its parts' signs follow that.", "A field E changes the refractive index n by −n³rE/2.", "The values leave out spin–orbit coupling.", "The remaining notes are on the crystal's structure and ground state.", "The gap in r²SCAN is typically 20 to 30% too narrow, by our tests."], "structure": {"cell": {"a": 7.399, "b": 5.925, "c": 5.478}, "sites": [["La", "2a", 0, 0.1785, 0], ["Mg", "4b", 0.2493, 0.3316, 0.4849], ["Ta", "2a", 0, 0.8061, 0.4801], ["N", "2a", 0, 0.1348, 0.5342], ["N", "2a", 0, 0.7853, 0.1264], ["N", "4b", 0.2159, 0.6612, 0.6066]], "relaxed_in": "r²SCAN", "starting_structure": "a calculated one from the Alexandria database"}, "values": {"largest_r_pm_per_V": 3.39, "largest_n3r_pm_per_V": 42.8, "largest_n3r_over_the_permittivity_along_the_field_pm_per_V": 2.98, "of_the_largest_r": {"light_polarised": "along c", "field": "along c", "electrons_part_pm_per_V": 1.1, "ions_part_pm_per_V": 2.29, "clamped_permittivity_along_the_field": 14.4, "vibrations_that_give_most": [{"frequency_cm-1": 150, "part_pm_per_V": 1.63, "kinetic_energy": "52% on La and 37% on Ta"}, {"frequency_cm-1": 131, "part_pm_per_V": 0.42, "kinetic_energy": "73% on Ta and 14% on La"}]}, "r_pm_per_V": {"r33": 3.39, "r51": -1.49, "r13": -1.12, "r42": -0.92, "r23": -0.54}, "electrons_parts_pm_per_V": {"r33": 1.1, "r51": -0.94, "r13": -0.89, "r42": -0.51, "r23": -0.54}, "ions_parts_pm_per_V": {"r33": 2.29, "r51": -0.54, "r13": -0.23, "r42": -0.41, "r23": 0.0}, "refractive_indices_for_light_polarised": {"along a": 2.397, "along b": 2.259, "along c": 2.329}}, "ground_state": {"method": "r²SCAN", "program": "dft", "energy_above_hull_meV_per_atom": 15, "magnetic_order": "none"}, "notes_on_the_results": {"notes": ["The electrons' response keeps r²SCAN's own gap, which is about 2.8 eV on its k-mesh, though a mesh can miss the band edges. The cell is clamped, as above its acoustic resonances, so the part that a piezoelectric strain adds is left out.", "The product n³r is largest for about the same light and field as r.", "The ratio of n³r to the clamped permittivity along the field is largest for about the same light and field as r."]}, "run_times": {"this_property": ["r²SCAN DFPT Raman tensors and χ⁽²⁾ with their ground state (16 atoms, 3×3×3 k-mesh, 80-point k-mesh for the density and further k-points of its own for the field's response): 3.2 min on 16 vCPUs (Intel Xeon).", "r²SCAN DFPT Γ-point phonons, permittivity and Born charges with their ground state (16 atoms, 36 k-points, further k-points of its own for the field's response): 78 s on 16 vCPUs (Intel Xeon).", "Together these used 73 vCPU-minutes."]}}